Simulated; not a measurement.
{"formula": "Fe", "space_group": "P6_3/mmc", "property": "Bader charges", "method": {"name": "r²SCAN, with Bader's analysis of the density", "program": "our DFT code", "known_error": "In our tests on over 100 crystals, our DFT code's and VASP's mean charges of an element differed by 0.01 e in the median, and by about 0.3 e at most, in perchlorates, where our DFT code's match a calculation with all the electrons."}, "notes": ["A Bader charge is not an oxidation state: in a salt it's usually smaller, and in an alloy it also counts how the atoms share the space.", "Our own script averages the atoms' charges, and gives any maximum of the density on a bond between two like atoms of a non-metal or metalloid to those atoms.", "Electrons between the atoms, as in an electride, count as an atom's unless the density has a maximum there.", "The remaining notes are on the crystal's structure and ground state.", "r²SCAN can give a metal moments that are too large, or that the real one lacks, and can choose the wrong order."], "caution": "The crystal's structure or ground state is in some doubt; see the notes after the results.", "values": {"mean_charges_e": {"Fe": 0.0}, "mean_basin_volumes_Å3": {"Fe": 12.2}}, "structure": {"cell": {"a": 2.531, "c": 4.39}, "sites": [["Fe", "2c", "1/3", "2/3", 0.25]], "relaxed_in": "r²SCAN", "starting_structure": "a calculated one from the Materials Project"}, "ground_state": {"method": "r²SCAN", "program": "our DFT code", "energy_above_hull_meV_per_atom": 168, "magnetic_order": "ferromagnetic"}, "notes_on_the_results": {"notes": ["The remaining notes are on the crystal's structure and ground state.", "Another structure of this formula, a measured one (COD 9006587) in space group Im-3m, lies 168 meV per atom below the crystal."]}, "run_times": {"this_property": ["Our DFT code, r²SCAN single point with Bader charges (2 atoms, 10,140 k-points, spin-polarised): 33 s on 4 vCPUs (Intel Xeon)."]}}